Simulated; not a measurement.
{"formula": "MnPaP2N6", "space_group": "C2/c", "property": "Bader charges", "method": {"name": "r²SCAN, with Bader's analysis of the density", "program": "our DFT code", "known_error": "In our tests on over 100 crystals, our DFT code's and VASP's mean charges of an element differed by 0.01 e in the median, and by about 0.3 e at most, in perchlorates, where our DFT code's match a calculation with all the electrons."}, "notes": ["Sites are numbered by element in the order of the structure's list, and are given only where an element's atoms differ by 0.05 e or more.", "A Bader charge is not an oxidation state: in a salt it's usually smaller, and in an alloy it also counts how the atoms share the space.", "Our own script averages the atoms' charges, and gives any maximum of the density on a bond between two like atoms of a non-metal or metalloid to those atoms.", "The values leave out spin–orbit coupling.", "The remaining notes are on the crystal's structure and ground state.", "Few compounds of Pa have been made, so a missing competing phase is likelier than usual.", "r²SCAN can choose the wrong magnetic order, or give one to a crystal that really has none."], "caution": "The crystal's structure or ground state is in some doubt; see the notes after the results.", "structure": {"cell": {"a": 9.848, "b": 8.957, "c": 5.188, "beta": 107.22}, "sites": [["Mn", "4e", 0, 0.092, 0.25], ["Pa", "4e", 0, 0.6947, 0.25], ["P", "8f", 0.2133, 0.4095, 0.2796], ["N", "8f", 0.1147, 0.0956, 0.6297], ["N", "8f", 0.132, 0.258, 0.1562], ["N", "8f", 0.1498, 0.47, 0.5225]], "relaxed_in": "r²SCAN", "starting_structure": "a calculated one from the Alexandria database"}, "values": {"mean_charges_e": {"Mn": 1.67, "Pa": 2.74, "P": 3.59, "N": -1.93}, "charges_of_unlike_sites_e": {"N1": -1.85, "N2": -1.83, "N3": -2.11}, "mean_basin_volumes_Å3": {"Mn": 8.1, "Pa": 15.8, "P": 3.5, "N": 13.1}}, "ground_state": {"method": "r²SCAN", "program": "our DFT code", "energy_above_hull_meV_per_atom": 0, "magnetic_order": "antiferromagnetic"}, "notes_on_the_results": {"notes": ["The remaining notes are on the crystal's structure and ground state.", "Without a U, the gap in r²SCAN of a compound with moments on an open d shell can be several times too narrow."]}, "run_times": {"this_property": ["Our DFT code, r²SCAN single point with Bader charges (20 atoms, 168 k-points, spin-polarised): 45 s on 16 vCPUs (AMD EPYC)."]}}